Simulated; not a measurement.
{"formula": "Hf3Rh2Pd2", "space_group": "C2/m", "property": "relaxed structure and formation energy", "method": {"name": "r²SCAN", "program": "dft", "known_error": "On alloys and other crystals with few anions or none in our tests, it missed measured formation enthalpies by 0.05 eV per atom and volumes by 1.5% on average. Its competing phases and elements may have used any of our builds. Put on one zero, their energies agreed within 0.13 meV per atom in nine of ten, but about one magnetic run in fifty ended in another state."}, "notes": ["A learned potential took the relaxation's first steps, and DFT finished it. No distortion of lower symmetry was looked for, except any that an order of spins or orbitals brings, so the crystal may be unstable against one.", "The values with spin–orbit coupling rest on a further run, with no atom moved. All the others leave it out.", "The hull is built from a list of measured and predicted phases of these elements, in the same method. Most of those were relaxed by a learned potential and then loosely by DFT, which in a few left the potential's cell as it was.", "In our tests the cohesive energies of 22 transition metals missed by 0.4 eV per atom on average, and a compound carries its elements' errors in proportion.", "The states at the Fermi level are averaged over about 0.1 eV.", "A label such as Hf1 counts that element's sites, in the structure's order.", "The formation energy is relative to hcp Hf, fcc Rh and fcc Pd (ferromagnetic in r²SCAN, unlike the real metal; the moments lower that metal by about 10 meV per Pd atom).", "Our list of phases has no other structure of this formula, so none was compared."], "structure": {"cell": {"a": 8.741, "b": 4.091, "c": 6.94, "beta": 104.79}, "sites": [["Hf", "2a", 0, 0, 0], ["Hf", "4i", 0.3927, 0, 0.2889], ["Rh", "4i", 0.304, 0, 0.8756], ["Pd", "4i", 0.1319, 0, 0.4238]], "relaxed_in": "r²SCAN", "before_relaxation": {"source": "a calculated one from the Alexandria database", "space_group": "C2/m", "cell": {"a": 8.806, "b": 4.109, "c": 6.976, "beta": 104.85}, "sites": [["Hf", "2a", 0, 0, 0], ["Hf", "4i", 0.393, 0, 0.289], ["Rh", "4i", 0.3043, 0, 0.8758], ["Pd", "4i", 0.1319, 0, 0.4241]]}}, "values": {"formation_energy_eV_per_atom": -0.801, "energy_above_hull_meV_per_atom": 93, "cohesive_energy_eV_per_atom": 6.25, "band_gap_eV": 0.0, "states_at_fermi_level_per_eV_per_atom": 0.49, "unenhanced_sommerfeld_coefficient_mJ_per_K2_per_mol_of_atoms": 1.14, "density_g_per_cm3": 13.21, "volume_Å3_per_atom": 17.14, "magnetic_order": "none", "formation_energy_with_spin_orbit_eV_per_atom": -0.805, "band_gap_with_spin_orbit_eV": 0.0, "states_at_fermi_level_with_spin_orbit_per_eV_per_atom": 0.47, "dimensions_of_bonding": 3, "is_polar": false, "nearest_neighbours_Å": {"Hf–Rh": 2.67, "Hf–Pd": 2.68}, "neighbours": {"Hf1": "6 Rh (4 at 2.67 and 2 at 3.00 Å), 2 Pd at 2.87 Å and 6 Hf (4 at 3.17 and 2 at 3.51 Å)", "Hf2": "5 Pd (1 at 2.68 and 4 at 2.90 Å), 4 Rh (2 at 2.73, 1 at 2.77 and 1 at 3.14 Å) and 4 Hf (1 at 3.05, 2 at 3.17 and 1 at 3.51 Å)", "Rh": "7 Hf at 2.67 to 3.14 Å, 2 Rh at 2.98 Å and 3 Pd (2 at 3.07 and 1 at 3.11 Å)", "Pd": "6 Hf (1 at 2.68, 1 at 2.87 and 4 at 2.90 Å), 3 Pd (1 at 2.77 and 2 at 2.91 Å) and 3 Rh (2 at 3.07 and 1 at 3.11 Å) [cuboctahedron]"}, "lowest_mixture_of_other_formulas": [{"formula": "HfRh", "space_group": "Cmcm", "share_of_atoms": 0.571, "formation_energy_eV_per_atom": -0.946, "structure_is_by_analogy": true}, {"formula": "Hf3Pd5", "space_group": "P4/mmm", "share_of_atoms": 0.286, "formation_energy_eV_per_atom": -0.797, "structure_is_by_analogy": true}, {"formula": "HfPd3", "space_group": "P6_3/mmc", "share_of_atoms": 0.143, "formation_energy_eV_per_atom": -0.881, "structure_is_from": "the Materials Project"}], "energy_above_that_mixture_meV_per_atom": 93}, "notes_on_the_results": {"notes": ["No lower state came from starting with parallel spins."]}, "run_times": {"relaxation_and_ground_state": ["The learned potential PET-MAD, first guess at the structure, which DFT may not use (7 atoms): 13 s on 4 vCPUs (Intel Xeon).", "r²SCAN single point, 5 runs (7 atoms): from 12 s (72 k-points, spin-polarised) to 23 s (720 k-points) on 4 vCPUs (AMD EPYC), summing to 85 s.", "r²SCAN relaxation (7 atoms, 384 k-points, 6 steps): 15 s on 16 vCPUs (AMD EPYC).", "r²SCAN single point with band energies (7 atoms, 400 k-points, bands at 482 k-points): 17 s on 16 vCPUs (AMD EPYC).", "r²SCAN single point with density of states (7 atoms, 192 k-points, 1,536-point k-mesh for the density of states): 9 s on 16 vCPUs (AMD EPYC).", "r²SCAN+SOC single point with density of states (7 atoms, 192 k-points, 1,536-point k-mesh for the density of states): 34 s on 16 vCPUs (AMD EPYC).", "Together these used 27 vCPU-minutes."]}}